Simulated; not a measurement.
{"formula": "LaY2NpO8", "space_group": "P2/m", "property": "Bader charges", "method": {"name": "r²SCAN, with Bader's analysis of the density", "program": "our DFT code", "known_error": "In our tests on over 100 crystals, our DFT code's and VASP's mean charges of an element differed by 0.01 e in the median, and by about 0.3 e at most, in perchlorates, where our DFT code's match a calculation with all the electrons."}, "notes": ["Sites are numbered by element in the order of the structure's list, and are given only where an element's atoms differ by 0.05 e or more.", "A Bader charge is not an oxidation state: in a salt it's usually smaller, and in an alloy it also counts how the atoms share the space.", "Our own script averages the atoms' charges, and gives any maximum of the density on a bond between two like atoms of a non-metal or metalloid to those atoms.", "The values leave out spin–orbit coupling.", "The remaining notes are on the crystal's structure and ground state.", "The ground state's two gaps alone don't show whether spin–orbit coupling has inverted the bands.", "Where empty 5f levels set the gap, that in r²SCAN can be far narrower than a hybrid functional's, and we haven't tested it against measurement."], "structure": {"cell": {"a": 3.926, "b": 7.501, "c": 5.4, "beta": 93.85}, "sites": [["La", "1a", 0, 0, 0], ["Y", "2l", 0.5, 0.245, 0.5], ["Np", "1b", 0, 0.5, 0], ["O", "2m", 0.4911, 0, 0.7372], ["O", "2n", 0.4562, 0.5, 0.2244], ["O", "4o", 0.0265, 0.2868, 0.7597]], "relaxed_in": "r²SCAN", "starting_structure": "a calculated one from the Alexandria database"}, "values": {"mean_charges_e": {"La": 2.15, "Y": 2.26, "Np": 2.9, "O": -1.2}, "charges_of_unlike_sites_e": {"O1": -1.39, "O2": -1.1, "O3": -1.15}, "mean_basin_volumes_Å3": {"La": 17.1, "Y": 12.3, "Np": 13.1, "O": 13.0}}, "ground_state": {"method": "r²SCAN", "program": "our DFT code", "energy_above_hull_meV_per_atom": 64, "magnetic_order": "none"}, "run_times": {"this_property": ["Our DFT code, r²SCAN single point with Bader charges (12 atoms, 240 k-points): 56 s on 4 vCPUs (Intel Xeon)."]}}